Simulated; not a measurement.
{"formula": "Y2Pt2O7", "space_group": "Fd-3m", "property": "effective masses", "method": {"name": "r²SCAN without spin–orbit coupling or phonons, as the bare bands' conductivity masses, averaged over each edge's carriers at 300 K", "program": "The DFT code and BoltzTraP2 26.3.1", "known_error": "We have no test on the edges of a gap that may lie between d levels, whose masses depend strongly on the functional."}, "notes": ["The distance to the next band is the least at one k-point, among the states within 0.1 eV of the edge.", "Spin–orbit coupling on its heavy atoms can change the masses markedly.", "The remaining notes are on the crystal's structure and ground state.", "In our tests on compounds of Rh, Ir, Pd, Pt or Au with oxygen or a halogen, the gap in r²SCAN was typically 30 to 50% narrower than HSE06's, which may itself be too wide."], "caution": "Some of these results are doubtful; see the notes after them.", "values": {"electron_mass_mₑ": 1.2, "electron_density_of_states_mass_mₑ": 2.0, "effective_density_of_conduction_states_at_300_K_per_cm3": 7e+19, "conduction_bottom_at": "Γ", "distance_to_the_next_conduction_band_eV": 0.0, "hole_mass_mₑ": 1.8, "hole_density_of_states_mass_mₑ": 5.9, "effective_density_of_valence_states_at_300_K_per_cm3": 3.6e+20, "valence_top_at": "X", "distance_to_the_next_valence_band_eV": 0.0}, "structure": {"origin_choice": 2, "cell": {"a": 10.185}, "sites": [["Y", "16c", 0, 0, 0], ["Pt", "16d", 0.5, 0.5, 0.5], ["O", "8a", 0.125, 0.125, 0.125], ["O", "48f", 0.4102, 0.125, 0.125]], "relaxed_in": "r²SCAN", "starting_structure": "a calculated one from the Materials Project"}, "ground_state": {"method": "r²SCAN", "program": "dft", "energy_above_hull_meV_per_atom": 0, "magnetic_order": "none"}, "notes_on_the_results": {"notes": ["Two bands meet at the conduction bottom.", "Two bands meet at the valence top.", "The gap of these bands, 1.82 eV, is well under HSE06's with spin–orbit coupling, 3.08, so their edges may be other states than the real ones, or have other shapes."]}, "run_times": {"this_property": ["r²SCAN single point with band energies (22 atoms, 4×4×4 k-mesh, bands at 16 k-points): 12 s on 4 vCPUs (AMD EPYC).", "r²SCAN single point with band energies, 4 runs (22 atoms, 4×4×4 k-mesh): from 13 s (bands at 120 k-points) to 32 s (bands at 320 k-points) on 16 vCPUs (AMD EPYC), summing to 85 s.", "BoltzTraP2, band interpolation and Boltzmann transport (22 atoms, 6 bands, 191 irreducible k-points): 4 s on 4 vCPUs (Intel Xeon).", "Together these used 24 vCPU-minutes."]}}